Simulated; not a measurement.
{"material": "amorphous SiO₂/largely crystalline HfO₂ with an oxide layer of Y", "family": "dipole layers between amorphous silica and largely crystalline hafnia", "design": {"dopant": "Y", "codopant": null, "share": 50}, "added_cations_1e14_per_cm2": {"Y": 7.26}, "method": "Learned potentials made this structure. NEP89 quenched the two films, and PET-MAD relaxed them, and then, with every mass set to 25 u, melted the middle of the stack at 5000 K, held it at 3200 K for 4.5 ps, cooled it to 1400 K in 9 ps and then to 100 K, and relaxed it. r²SCAN at 500 eV (PAW, Γ point, dipole correction) then relaxed it for up to 12 steps, towards 0.12 eV/Å. Atoms tagged 0 stayed where the potentials put them, and those tagged 2 moved as one body. The undoped stacks' and crystalline oxides' values were calculated beforehand in the DFT code, with the same PAW files. A threshold shift is the vacuum step of a blank, which is the same stack with a layer of HfO₂, less this stack's.", "check_against_measurements": "This method missed its check: for six elements, differences between mean shifts were 0.32 V off, where 0.25 was allowed and predicting no change gives 0.44. That supports a large change's direction, and not its size. The other quantities are unchecked. Measured with Y alone, in other stacks: −0.14 V for 0.1 nm of its oxide, and −0.22 V for 0.7 nm (Zheng et al., IEEE Transactions on Electron Devices, 2022).", "limits": "There is no silicon channel, gate metal or fixed charge, and the layer was put at the interface by hand. The potentials have no explicit long-range electrostatics. PET-MAD's energies favour large dipoles more than r²SCAN's do, so it probably exaggerates differences between layers. The slab's free faces can set its gap. The melt's height is fixed by an assumed volume for each oxide, which the added thickness mostly repeats.", "note": "This is one small glass. Its step scatters from glass to glass by 0.6 to 1.2 V, depending on the layer, so only the mean of many is a prediction. A state's shares are as the DFT code divides it among the atoms, and another division would give other shares.", "zero_of_the_shifts": "The blank only adds HfO₂ to HfO₂, which should shift nothing, yet its vacuum step lies 0.26 ± 0.05 V from that of the stack with no layer, for an unknown cause. So the zero of these shifts is unsure by about that much, and those from the blank were mostly more negative than the measured ones.", "threshold_shift_of_all_cells_V": {"mean": -0.468, "standard_error": 0.07, "cells": 128, "mean_from_the_stack_with_no_layer": -0.203}, "r2SCAN": {"vacuum_step_hafnia_less_silica_eV": -2.368, "slab_gap_eV": 3.754, "highest_filled_state_shares": {"Si": 0.04, "O": 0.95, "Hf": 0.0, "Y": 0.01}, "lowest_empty_state_shares": {"Si": 0.0, "O": 0.4, "Hf": 0.6, "Y": 0.01}, "threshold_shift_V": 0.859, "largest_force_left_eV_per_angstrom": 0.052, "dopants": {"Y": {"effective_coordination_number": 4.88, "oxygen_bond_angstrom": 2.247, "share_of_its_oxygens_on_Si": 0.55, "share_of_its_oxygens_on_Hf": 0.45}}, "Si_O_Si_bridges": 39, "oxygens_on_one_Si": 18, "O_O_bonds": 0}, "structure_from_the_learned_potentials": {"cell_angstrom": [10.5, 10.5, 29.0], "elements": "Si O O O O O O Si O Si O O Si O Si Si O O O O O O O Si O Si Si Si O Si O O Si O Si O O O Si Si O O O O O O Si Si O O O O O O Si Si O O O O O Si Si O O O O Si O Si O Si O Hf Hf O Hf Hf Hf O O Hf Hf O O Hf Hf O Hf O O O O O O O Hf O Hf Hf O O O Hf O O O O O O Hf O O Hf O O O Hf O O O Hf O O O Hf O Hf O O O O O O O Hf Hf O Hf Hf O O O O Y O O O Y Y Y Y O O O O O O O Y Y Y O O", "tags": "00010101010100010110011010101001110000010110100111100011001011001011111012222121222122121121212221111221221122111111122222211221112121211221211111111111111111111111", "positions_angstrom": [[4.192, 7.309, 6.184], [10.113, 2.678, 6.86], [5.676, 0.878, 5.062], [2.733, 2.874, 13.823], [7.445, 2.252, 6.568], [5.932, 9.245, 12.326], [2.158, 2.069, 6.339], [4.697, 9.547, 11.206], [2.629, 6.923, 5.957], [0.979, 3.24, 19.057], [1.363, 6.406, 8.285], [2.077, 6.765, 10.936], [7.486, 5.762, 8.518], [6.693, 7.176, 8.405], [5.198, 10.013, 5.881], [8.582, 0.288, 9.675], [8.448, 8.192, 6.318], [7.471, 5.059, 9.935], [8.52, 8.735, 11.549], [10.499, 6.681, 5.917], [5.989, 3.708, 5.194], [3.778, 3.162, 10.149], [10.231, 7.479, 10.19], [3.377, 1.341, 7.134], [0.839, 8.723, 12.214], [1.363, 6.176, 6.657], [0.158, 1.397, 11.386], [5.959, 2.256, 5.944], [3.347, 8.963, 11.962], [1.162, 3.162, 7.02], [6.44, 9.789, 6.902], [8.652, 4.639, 12.445], [0.876, 6.364, 9.858], [10.02, 0.24, 10.448], [8.837, 1.728, 7.165], [5.156, 6.067, 5.825], [8.263, 9.516, 8.721], [6.666, 4.734, 7.564], [5.213, 7.354, 9.022], [7.379, 4.531, 13.452], [4.788, 8.552, 5.278], [4.544, 0.854, 14.121], [4.763, 6.139, 9.925], [4.737, 2.256, 7.044], [7.432, 0.42, 10.839], [1.644, 3.34, 8.576], [6.424, 5.077, 5.97], [7.454, 9.821, 12.039], [7.86, 10.318, 13.504], [0.782, 4.319, 12.775], [7.443, 3.139, 14.352], [8.926, 6.031, 7.835], [8.643, 1.626, 8.772], [3.774, 10.405, 6.55], [1.401, 3.743, 14.165], [10.044, 4.264, 11.716], [4.245, 7.67, 7.782], [7.83, 5.786, 5.47], [5.133, 8.764, 9.89], [1.404, 4.589, 6.334], [9.727, 7.037, 13.009], [9.926, 7.951, 11.711], [8.938, 6.659, 6.324], [8.978, 0.225, 6.552], [0.386, 0.987, 12.93], [2.813, 1.052, 8.632], [0.135, 5.005, 10.394], [2.546, 2.379, 9.566], [1.677, 1.758, 10.854], [2.219, 7.793, 12.201], [9.739, 2.713, 11.291], [8.029, 9.513, 7.11], [1.833, 4.963, 15.2], [9.571, 1.596, 23.511], [4.323, 9.429, 22.41], [0.824, 7.99, 23.935], [6.072, 1.594, 23.512], [4.534, 3.178, 18.484], [9.571, 6.845, 23.51], [0.946, 1.649, 19.475], [2.573, 8.313, 22.118], [7.821, 9.432, 22.413], [2.572, 6.842, 23.507], [4.354, 4.481, 20.243], [0.819, 5.55, 23.877], [0.822, 4.179, 22.409], [9.42, 6.025, 19.904], [7.817, 5.552, 23.884], [2.521, 0.15, 19.8], [0.798, 9.66, 20.344], [7.823, 2.744, 23.937], [8.041, 4.453, 20.108], [6.072, 3.065, 22.122], [3.906, 1.482, 19.379], [7.823, 7.994, 23.938], [4.321, 7.99, 23.936], [7.821, 4.182, 22.412], [4.265, 8.341, 16.052], [4.411, 8.363, 18.132], [5.935, 0.368, 19.767], [7.771, 10.008, 20.285], [2.572, 3.062, 22.117], [4.32, 2.741, 23.936], [0.848, 7.938, 18.035], [7.817, 0.303, 23.886], [9.56, 0.343, 21.926], [4.593, 2.755, 16.629], [8.658, 1.122, 18.279], [0.824, 2.741, 23.935], [2.568, 0.338, 21.925], [2.667, 5.748, 19.725], [7.791, 7.034, 20.012], [2.718, 6.701, 17.729], [3.057, 6.659, 15.532], [2.423, 3.872, 18.538], [2.475, 9.344, 18.25], [5.917, 4.298, 12.728], [0.823, 9.429, 22.409], [9.571, 8.317, 22.122], [6.067, 0.342, 21.926], [0.819, 0.3, 23.879], [4.322, 4.18, 22.409], [2.569, 5.588, 21.924], [6.266, 2.203, 19.158], [5.999, 7.125, 17.956], [6.072, 6.842, 23.511], [6.066, 5.591, 21.924], [6.089, 5.966, 19.724], [0.744, 4.319, 20.284], [0.755, 7.447, 16.025], [4.322, 0.299, 23.881], [6.028, 4.645, 18.157], [6.073, 8.315, 22.122], [4.314, 9.605, 20.225], [9.56, 5.592, 21.925], [6.636, 6.093, 16.279], [9.61, 0.148, 19.75], [9.572, 3.066, 22.122], [2.572, 1.593, 23.509], [8.065, 9.964, 17.074], [4.322, 5.548, 23.88], [5.95, 9.807, 18.057], [9.95, 6.379, 18.009], [1.008, 6.937, 19.861], [10.331, 4.982, 16.367], [8.156, 4.835, 16.669], [4.364, 0.594, 11.219], [9.567, 10.198, 15.722], [2.841, 0.898, 12.729], [9.016, 1.478, 14.502], [5.788, 9.806, 14.777], [7.924, 3.276, 18.234], [10.273, 3.527, 18.02], [9.725, 9.196, 18.315], [2.629, 7.187, 13.64], [4.765, 5.586, 15.568], [7.091, 0.674, 15.873], [7.332, 5.878, 14.368], [7.607, 8.186, 15.967], [9.557, 8.22, 14.785], [4.957, 2.985, 14.602], [5.538, 4.322, 10.563], [0.117, 3.103, 14.982], [4.271, 7.003, 19.794]]}, "structure_after_r2SCAN": {"cell_angstrom": [10.5, 10.5, 29.0], "elements": "Si O O O O O O Si O Si O O Si O Si Si O O O O O O O Si O Si Si Si O Si O O Si O Si O O O Si Si O O O O O O Si Si O O O O O O Si Si O O O O O Si Si O O O O Si O Si O Si O Hf Hf O Hf Hf Hf O O Hf Hf O O Hf Hf O Hf O O O O O O O Hf O Hf Hf O O O Hf O O O O O O Hf O O Hf O O O Hf O O O Hf O O O Hf O Hf O O O O O O O Hf Hf O Hf Hf O O O O Y O O O Y Y Y Y O O O O O O O Y Y Y O O", "tags": "00010101010100010110011010101001110000010110100111100011001011001011111012222121222122121121212221111221221122111111122222211221112121211221211111111111111111111111", "positions_angstrom": [[4.192, 7.309, 6.184], [10.113, 2.678, 6.86], [5.676, 0.878, 5.062], [2.802, 2.799, 13.759], [7.445, 2.252, 6.568], [5.986, 9.218, 12.299], [2.158, 2.069, 6.339], [4.753, 9.532, 11.177], [2.629, 6.923, 5.957], [1.133, 3.263, 18.88], [1.363, 6.406, 8.285], [2.098, 6.708, 10.903], [7.486, 5.762, 8.518], [6.693, 7.176, 8.405], [5.198, 10.013, 5.881], [8.614, 0.282, 9.66], [8.448, 8.192, 6.318], [7.48, 5.069, 9.938], [8.559, 8.659, 11.489], [10.499, 6.681, 5.917], [5.989, 3.708, 5.194], [3.778, 3.156, 10.148], [10.267, 7.448, 10.14], [3.377, 1.341, 7.134], [0.881, 8.669, 12.185], [1.363, 6.176, 6.657], [0.199, 1.342, 11.351], [5.959, 2.256, 5.944], [3.391, 8.927, 11.888], [1.162, 3.162, 7.02], [6.44, 9.789, 6.902], [8.72, 4.592, 12.405], [0.893, 6.32, 9.834], [10.074, 0.201, 10.387], [8.837, 1.728, 7.165], [5.156, 6.067, 5.825], [8.263, 9.516, 8.721], [6.666, 4.734, 7.564], [5.213, 7.354, 9.022], [7.431, 4.475, 13.377], [4.788, 8.552, 5.278], [4.61, 0.778, 14.066], [4.761, 6.157, 9.947], [4.737, 2.256, 7.044], [7.505, 0.405, 10.864], [1.644, 3.34, 8.576], [6.424, 5.077, 5.97], [7.52, 9.752, 12.007], [7.986, 10.192, 13.474], [0.865, 4.262, 12.694], [7.521, 3.102, 14.298], [8.926, 6.031, 7.835], [8.643, 1.626, 8.772], [3.774, 10.405, 6.55], [1.487, 3.692, 14.082], [10.098, 4.208, 11.669], [4.245, 7.67, 7.782], [7.83, 5.786, 5.47], [5.194, 8.778, 9.856], [1.404, 4.589, 6.334], [9.787, 6.961, 12.947], [9.972, 7.889, 11.66], [8.938, 6.659, 6.324], [8.978, 0.225, 6.552], [0.415, 0.911, 12.889], [2.813, 1.052, 8.632], [0.151, 4.962, 10.349], [2.55, 2.378, 9.557], [1.712, 1.727, 10.846], [2.272, 7.754, 12.135], [9.778, 2.655, 11.268], [8.029, 9.513, 7.11], [1.945, 4.922, 15.094], [9.736, 1.626, 23.344], [4.488, 9.459, 22.243], [0.989, 8.02, 23.767], [6.236, 1.624, 23.344], [4.691, 3.179, 18.338], [9.736, 6.875, 23.343], [1.111, 1.672, 19.292], [2.738, 8.342, 21.95], [7.985, 9.462, 22.246], [2.737, 6.872, 23.34], [4.516, 4.499, 20.086], [0.983, 5.579, 23.709], [0.987, 4.208, 22.241], [9.564, 6.02, 19.736], [7.982, 5.582, 23.716], [2.676, 0.167, 19.624], [0.967, 9.686, 20.189], [7.988, 2.774, 23.77], [8.187, 4.456, 19.934], [6.237, 3.094, 21.955], [4.088, 1.484, 19.244], [7.988, 8.023, 23.77], [4.486, 8.02, 23.769], [7.985, 4.212, 22.244], [4.414, 8.294, 15.927], [4.559, 8.367, 18.002], [6.078, 0.391, 19.605], [7.928, 10.027, 20.115], [2.737, 3.092, 21.949], [4.484, 2.771, 23.768], [0.992, 7.945, 17.881], [7.982, 0.333, 23.719], [9.725, 0.373, 21.759], [4.739, 2.691, 16.513], [8.826, 1.139, 18.126], [0.989, 2.77, 23.768], [2.732, 0.368, 21.758], [2.807, 5.758, 19.56], [7.942, 7.032, 19.865], [2.834, 6.685, 17.593], [3.175, 6.609, 15.427], [2.584, 3.87, 18.372], [2.63, 9.351, 18.089], [5.977, 4.197, 12.659], [0.987, 9.458, 22.242], [9.735, 8.347, 21.955], [6.232, 0.372, 21.758], [0.983, 0.33, 23.711], [4.486, 4.21, 22.242], [2.733, 5.618, 21.757], [6.432, 2.224, 19.012], [6.149, 7.141, 17.841], [6.237, 6.872, 23.343], [6.231, 5.621, 21.757], [6.238, 5.964, 19.566], [0.917, 4.325, 20.126], [0.876, 7.453, 15.884], [4.487, 0.329, 23.714], [6.165, 4.663, 17.981], [6.238, 8.345, 21.955], [4.465, 9.617, 20.069], [9.724, 5.622, 21.758], [6.721, 6.075, 16.155], [9.777, 0.167, 19.582], [9.736, 3.096, 21.955], [2.737, 1.623, 23.341], [8.202, 9.953, 16.962], [4.486, 5.578, 23.713], [6.078, 9.819, 17.903], [10.08, 6.414, 17.853], [1.15, 6.942, 19.708], [10.436, 5.038, 16.199], [8.284, 4.866, 16.516], [4.414, 0.575, 11.205], [9.703, 10.2, 15.631], [2.89, 0.827, 12.694], [9.112, 1.453, 14.412], [5.889, 9.763, 14.728], [8.069, 3.267, 18.032], [10.409, 3.588, 17.879], [9.886, 9.208, 18.183], [2.725, 7.141, 13.553], [4.846, 5.524, 15.481], [7.233, 0.669, 15.775], [7.339, 5.849, 14.243], [7.728, 8.182, 15.857], [9.657, 8.26, 14.648], [5.038, 2.906, 14.475], [5.54, 4.315, 10.517], [0.202, 3.08, 14.909], [4.408, 7.01, 19.649]]}, "run_times": ["melt and quench of 2 cells with the learned potential PET-MAD, 64 runs (164 atoms): 2,638 to 8,267 s each on 4 vCPUs (AMD EPYC, Intel Xeon).", "r²SCAN relaxation, 128 runs (164 atoms): 107 to 719 s each on 16 vCPUs (AMD EPYC, Intel Xeon).", "HSE06 single point, 4 runs (164 atoms): 399 to 619 s each on 16 vCPUs (AMD EPYC, Intel Xeon)."]}